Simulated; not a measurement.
{"formula": "Ge8Se7S", "space_group": "P-1", "property": "Seebeck coefficient against doping and temperature", "of": {"carriers": "electrons"}, "method": {"name": "Boltzmann equation at a constant relaxation time, on r²SCAN's bands with spin–orbit coupling and without rVV10", "program": "The DFT code and BoltzTraP2 26.3.1"}, "notes": ["BoltzTraP2 interpolated the bands from 761 k-points that symmetry leaves distinct, and misses further points near the edges by about 6 meV.", "Each mass is that of one parabolic band with as many electrons and the same conductivity or Seebeck coefficient. Those are of the electrons alone, and count the undoped crystal's own among them.", "The values without an axis are for grains of all orientations side by side. In so low a symmetry the axes are the conductivity's principal ones, which are found anew at each doping and temperature.", "While one sign of carrier conducts, the coefficient depends on how the relaxation time changes with energy, and not on its length. The second set of values has scattering in proportion to the density of states, which in doped crystals missed measurements by more, nearly always falling short, and sometimes had the wrong sign.", "The highest power factor is sought among the dopings of 10¹⁷ to 10²¹ per cm³ that give the coefficient the carriers' own sign, and leave the Fermi level within 0.5 eV of the gap.", "Doping only moves the Fermi level in the static crystal's bands, which is crude at 10²¹ per cm³. Phonon drag and polarons are left out, and whether the crystal can be so doped or so heated isn't calculated."], "caution": "Some of these results are doubtful; see the notes after them.", "structure": {"cell": {"a": 8.805, "b": 8.805, "c": 11.539, "alpha": 73.81, "beta": 73.65, "gamma": 62.17}, "sites": [["Ge", "2i", 0.088, 0.2162, 0.1227], ["Ge", "2i", 0.0898, 0.4721, 0.6256], ["Ge", "2i", 0.1533, 0.0244, 0.8768], ["Ge", "2i", 0.1587, 0.7781, 0.3762], ["Ge", "2i", 0.3332, 0.7267, 0.6297], ["Ge", "2i", 0.3495, 0.4641, 0.1214], ["Ge", "2i", 0.4004, 0.2845, 0.8785], ["Ge", "2i", 0.409, 0.0274, 0.3754], ["Se", "2i", 0.0305, 0.5211, 0.1459], ["Se", "2i", 0.1023, 0.0964, 0.3512], ["Se", "2i", 0.1471, 0.1537, 0.6481], ["Se", "2i", 0.2808, 0.7701, 0.1469], ["Se", "2i", 0.358, 0.3437, 0.3496], ["Se", "2i", 0.3936, 0.4076, 0.6505], ["Se", "2i", 0.4698, 0.9778, 0.8529], ["S", "2i", 0.2156, 0.7361, 0.8467]], "relaxed_in": "r²SCAN+rVV10", "starting_structure": "an ordered model of a disordered alloy, made by putting other elements into a structure from the Materials Project or the Crystallography Open Database and relaxing it with the learned potential PET-OMat"}, "values": {"net_doping_per_cm3": [1e+18, 1e+19, 1e+20, 1e+21], "seebeck_coefficient_microvolt_per_K": {"300 K": [-459, -271, -144, -29], "600 K": [-601, -405, -224, -63], "900 K": [-639, -464, -271, -96]}, "seebeck_coefficient_with_scattering_by_density_of_states_microvolt_per_K": {"300 K": [-377, -185, -28, -14], "600 K": [-487, -291, -116, -27], "900 K": [-548, -364, -177, -45]}, "seebeck_coefficient_by_axis_microvolt_per_K": {"best conducting": {"300 K": [-444, -254, -121, -22], "600 K": [-576, -380, -201, -49], "900 K": [-621, -440, -249, -77]}, "second": {"300 K": [-562, -378, -213, -39], "600 K": [-670, -471, -272, -79], "900 K": [-674, -505, -306, -114]}, "third": {"300 K": [-511, -321, -189, -37], "600 K": [-649, -452, -260, -80], "900 K": [-662, -499, -302, -119]}}, "conductivity_over_relaxation_time_1e18_per_ohm_m_s": {"300 K": [0.1, 1.0, 9.2, 59], "600 K": [0.083, 0.82, 7.7, 52], "900 K": [0.07, 0.66, 6.4, 46]}, "conductivity_over_relaxation_time_by_axis_1e18_per_ohm_m_s": {"best conducting": {"300 K": [0.26, 2.5, 20, 94], "600 K": [0.17, 1.7, 15, 83], "900 K": [0.13, 1.2, 12, 71]}, "second": {"300 K": [0.025, 0.27, 4.5, 51], "600 K": [0.044, 0.44, 4.8, 46], "900 K": [0.048, 0.45, 4.6, 41]}, "third": {"300 K": [0.025, 0.25, 3.2, 31], "600 K": [0.031, 0.31, 3.2, 28], "900 K": [0.031, 0.3, 3.0, 26]}}, "undoped_seebeck_coefficient_microvolt_per_K": {"600 K": -558, "900 K": -363}, "undoped_seebeck_coefficient_with_scattering_by_density_of_states_microvolt_per_K": {"600 K": -702, "900 K": -437}, "undoped_seebeck_coefficient_by_axis_microvolt_per_K": {"best conducting": {"600 K": -676, "900 K": -434}, "second": {"600 K": -366, "900 K": -297}, "third": {"600 K": -297, "900 K": -215}}, "undoped_conductivity_over_relaxation_time_1e18_per_ohm_m_s": {"600 K": 0.00028, "900 K": 0.017}, "undoped_conductivity_over_relaxation_time_by_axis_1e18_per_ohm_m_s": {"best conducting": {"600 K": 0.00054, "900 K": 0.03}, "second": {"600 K": 0.00017, "900 K": 0.013}, "third": {"600 K": 0.00012, "900 K": 0.0088}}, "undoped_carriers_of_each_sign_per_cm3": {"600 K": 2500000000000000.0, "900 K": 1.9e+17}, "fermi_level_above_the_conduction_band_bottom_eV": {"300 K": [-0.07, 0.0, 0.09, 0.25], "600 K": [-0.21, -0.09, 0.04, 0.24], "900 K": [-0.39, -0.21, -0.03, 0.22]}, "conductivity_mass_in_electron_masses": {"300 K": [0.27, 0.28, 0.31, 0.48], "600 K": [0.34, 0.34, 0.37, 0.54], "900 K": [0.42, 0.42, 0.44, 0.61]}, "seebeck_mass_in_electron_masses": {"300 K": [0.77, 0.8, 1.2, 0.98], "600 K": [1.2, 1.2, 1.3, 1.1], "900 K": [1.2, 1.2, 1.2, 1.1]}, "highest_power_factor_over_relaxation_time_1e10_W_per_m_K2_s": {"300 K": 23, "600 K": 45, "900 K": 60}, "doping_at_that_power_factor_per_cm3": {"300 K": 2e+20, "600 K": 3e+20, "900 K": 3e+20}, "seebeck_coefficient_at_that_power_factor_microvolt_per_K": {"300 K": -108, "600 K": -159, "900 K": -174}, "gap_of_these_bands_eV": 1.08}, "ground_state": {"method": "r²SCAN+rVV10", "program": "dft", "energy_above_hull_meV_per_atom": 30, "magnetic_order": "none"}, "notes_on_the_results": {"notes": ["The undoped crystal's own electrons and holes change the coefficient by 10 μV/K or more up to 10¹⁸ per cm³ at 900 K, and the second set's often at heavier doping and lower temperature too. Those values hang on the gap, and on giving electrons and holes the same relaxation time. r²SCAN usually makes a gap too narrow. HSE06 gives these bands a gap of 1.39 eV.", "The bands have a gap of 1.08 eV, against a gap of 1.09 eV without spin–orbit coupling.", "Within 0.3 eV of their bottom, the conduction bands have minima at Γ (one valley), at a point near k = (0.35, 0.33, 0.5) (2 valleys, 0.09 eV higher), at a point near k = (0.31, 0.31, −0.19) (2 valleys, 0.10 eV higher), at a point near k = (0.02, −0.35, 0.42) (2 valleys, 0.10 eV higher) and further off at other points. Here k is in the reciprocal axes of the conventional cell. Valleys with a barrier of under 15 meV between them count as one.", "The undoped values hang on the gap, and the coefficient above all on the assumption that electrons and holes have the same relaxation time. At 600 K they hold only for a perfect crystal, since a real one's defects can outnumber so few carriers. At 600 K the coefficient can be tens of μV/K off, since the sums count no state over 18 kT from the Fermi level. At 300 K the gap is too wide for the sums to give them.", "The remaining notes are on the crystal's structure and ground state.", "At its size, the gap in r²SCAN+rVV10 is typically 20 to 40% too narrow, by our tests, and can be under half the real one."], "on_the_method": {"known_error": "In our only tests with gaps over 1 eV in r²SCAN, on three oxides and TiCoSb, whose gaps reach 2.2 eV, it fell short of all 14 measured coefficients, typically by a third."}}, "run_times": {"this_property": ["r²SCAN single point, 2 runs (32 atoms): 56 s (18 k-points) and 95 s (60 k-points) on 4 vCPUs (Intel Xeon).", "r²SCAN single point with band energies (32 atoms, 18 k-points, bands at 68 k-points): 4 s on one H100 GPU.", "r²SCAN single point with band energies (32 atoms, 18 k-points, bands at 52 k-points): 77 s on 4 vCPUs (Intel Xeon 6975P-C).", "r²SCAN+SOC single point with band energies, 12 runs (32 atoms, 18 k-points): from 2.4 min (bands at 31 k-points) to 3.9 min (bands at 66 k-points) on 16 vCPUs (AMD EPYC), summing to 39 min.", "BoltzTraP2, band interpolation and Boltzmann transport (32 atoms, 20 bands, 761 irreducible k-points): 25 s on 4 vCPUs (Intel Xeon).", "BoltzTraP2, band interpolation and search for valleys (32 atoms, 20 bands, 761 irreducible k-points): 18 s on 4 vCPUs (Intel Xeon).", "Together these used 11 vCPU-hours and 4 s of an H100."]}}